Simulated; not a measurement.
{"formula": "CdSiN2", "space_group": "Pna2_1", "property": "second-order optical susceptibility", "method": {"name": "r²SCAN perturbation theory to third order, for the electrons at low frequency with the ions held", "program": "The DFT code, with our own scripts for the figures over directions", "known_error": "In our tests on 17 crystals with gaps over 1.5 eV in r²SCAN, a main entry was typically 15% from the one measured with infrared light and at worst 3 times it, in NaNO₂, and small entries were far rougher."}, "notes": ["The response has local fields but no excitons, and keeps r²SCAN's own gap, which is about 2.1 eV on its k-mesh, though a mesh can miss the band edges.", "d is half of χ⁽²⁾, in Voigt's notation with x, y and z along a, b and c. Symmetry, and Kleinman's at low frequency, gives the entries that aren't listed, and all change sign in the inverted crystal.", "A powder's d is Kurtz and Perry's root mean square over orientations, which ignores phase matching. The largest d is a size, without its sign.", "The remaining notes are on the crystal's structure and ground state.", "The gap in r²SCAN is typically 20 to 30% too narrow, by our tests."], "caution": "The crystal's structure or ground state is in some doubt; see the notes after the results.", "structure": {"cell": {"a": 5.379, "b": 6.714, "c": 5.25}, "sites": [["Cd", "4a", 0.0756, 0.1241, 0], ["Si", "4a", 0.0628, 0.6248, 0.0036], ["N", "4a", 0.0375, 0.5801, 0.3303], ["N", "4a", 0.1244, 0.1696, 0.4274]], "relaxed_in": "r²SCAN", "starting_structure": "a calculated one from the Alexandria database"}, "values": {"powder_d_pm_per_V": 3.38, "largest_d_with_pump_and_harmonic_polarised_alike_pm_per_V": 5.73, "light_polarised_for_that_d": "along c", "d_pm_per_V": {"d33": 5.73, "d32": -4.52, "d31": 0.35}, "refractive_indices_for_light_polarised": {"along a": 2.242, "along b": 2.326, "along c": 2.308}, "miller_ratio_pm_per_V": 0.044}, "ground_state": {"method": "r²SCAN", "program": "dft", "energy_above_hull_meV_per_atom": 17, "magnetic_order": "none"}, "notes_on_the_results": {"notes": ["Miller's ratio is the powder's d over the cube of the mean linear susceptibility. The run bounds its own numerical error at 0.01 pm/V in an entry of d.", "The remaining notes are on the crystal's structure and ground state.", "Learned potentials relaxed some other structures of this formula and put them higher, and DFT didn't calculate them, so one may still be lower."]}, "run_times": {"this_property": ["r²SCAN DFPT Raman tensors and χ⁽²⁾ with their ground state (16 atoms, 100 k-points, further k-points of its own for the field's response): 2.5 min on 16 vCPUs (AMD EPYC)."]}}